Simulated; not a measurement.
{"formula": "Mg2GeTe4", "space_group": "Pnma", "property": "electric field gradients and quadrupole couplings", "method": {"name": "r²SCAN+rVV10", "program": "dft", "known_error": "In our tests on 74 crystals, 83 quadrupole couplings of various elements lay typically 10% from the measured ones, and within 25% four times in five, though small ones can be far off."}, "notes": ["The gradients are for atoms at rest. Vzz is the tensor's principal value of largest size. A coupling is the size of eQVzz/h, for the isotope's tabulated quadrupole moment Q (Stone, IAEA, INDC(NDS)-0833, 2021). A site's number counts its element's sites in the structure's order.", "Spin–orbit coupling is left out, which can move the gradients at and beside Te. In our tests it moved some heavy elements' by next to nothing, and Bi's in Bi₂Se₃ by over half.", "The remaining notes are on the crystal's structure and ground state.", "Without spin–orbit coupling, a narrow gap in r²SCAN+rVV10 of a compound of Sb, Te, Hg or Tl can be too wide as well as too narrow.", "With spin–orbit coupling a gap in r²SCAN+rVV10 is usually too narrow, so it needn't be nearer the real one than the gap without."], "caution": "Some of these results are doubtful; see the notes after them.", "values": {"sites": {"Mg1": {"Vzz_1e21_V_per_m2": 0.24, "asymmetry": 0.51, "Vzz_axis": "at 71° to its shortest bond (to Te)", "isotope": "25Mg", "quadrupole_coupling_size_MHz": 1.15, "highest_NQR_line_MHz": 0.331}, "Mg2": {"Vzz_1e21_V_per_m2": -0.23, "asymmetry": 0.83, "Vzz_axis": "towards a neighbouring Te", "isotope": "25Mg", "quadrupole_coupling_size_MHz": 1.12, "highest_NQR_line_MHz": 0.306}, "Ge": {"Vzz_1e21_V_per_m2": -0.8, "asymmetry": 0.28, "isotope": "73Ge", "quadrupole_coupling_size_MHz": 3.8, "highest_NQR_line_MHz": 0.63}, "Te1": {"Vzz_1e21_V_per_m2": 51.5, "asymmetry": 0.32}, "Te2": {"Vzz_1e21_V_per_m2": 56.8, "asymmetry": 0.16}, "Te3": {"Vzz_1e21_V_per_m2": 50.1, "asymmetry": 0.2}}}, "structure": {"cell": {"a": 14.565, "b": 8.472, "c": 6.865}, "sites": [["Mg", "4a", 0, 0, 0], ["Mg", "4c", 0.232, 0.25, 0.498], ["Ge", "4c", 0.413, 0.25, 0.9084], ["Te", "4c", 0.0746, 0.25, 0.7521], ["Te", "4c", 0.4077, 0.25, 0.282], ["Te", "8d", 0.1695, 0.512, 0.2431]], "relaxed_in": "r²SCAN+rVV10", "starting_structure": "a guess, made by putting other elements into another crystal's structure, and relaxing or resizing it with learned potentials"}, "ground_state": {"method": "r²SCAN+rVV10", "program": "dft", "energy_above_hull_meV_per_atom": 26, "magnetic_order": "none"}, "notes_on_the_results": {"notes": ["Where the asymmetry is near 1, Vzz's sign and axis say little.", "The remaining notes are on the crystal's structure and ground state.", "The ground state's band edges weren't searched for again with spin–orbit coupling, so its gap with that may be too wide."]}, "run_times": {"this_property": ["r²SCAN+rVV10 single point with electric field gradients (28 atoms, 48 k-points): 21 s on 16 vCPUs (AMD EPYC)."]}}